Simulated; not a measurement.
{"material": "amorphous SiO₂/largely crystalline HfO₂ with an oxide layer of 50% Mg and 50% Y", "family": "dipole layers between amorphous silica and largely crystalline hafnia", "design": {"dopant": "Mg", "codopant": "Y", "share": 50}, "added_cations_1e14_per_cm2": {"Mg": 3.63, "Y": 3.63}, "method": "Learned potentials made this structure. NEP89 quenched the two films, and PET-MAD relaxed them, and then, with every mass set to 25 u, melted the middle of the stack at 5000 K, held it at 3200 K for 4.5 ps, cooled it to 1400 K in 9 ps and then to 100 K, and relaxed it. r²SCAN at 500 eV (PAW, Γ point, dipole correction) then relaxed it for up to 12 steps, towards 0.12 eV/Å. Atoms tagged 0 stayed where the potentials put them, and those tagged 2 moved as one body. The undoped stacks' and crystalline oxides' values were calculated beforehand in the DFT code, with the same PAW files. A threshold shift is the vacuum step of a blank, which is the same stack with a layer of HfO₂, less this stack's.", "check_against_measurements": "This method missed its check: for six elements, differences between mean shifts were 0.32 V off, where 0.25 was allowed and predicting no change gives 0.44. That supports a large change's direction, and not its size. The other quantities are unchecked. Measured with Y alone, in other stacks: −0.14 V for 0.1 nm of its oxide, and −0.22 V for 0.7 nm (Zheng et al., IEEE Transactions on Electron Devices, 2022).", "limits": "There is no silicon channel, gate metal or fixed charge, and the layer was put at the interface by hand. The potentials have no explicit long-range electrostatics. PET-MAD's energies favour large dipoles more than r²SCAN's do, so it probably exaggerates differences between layers. The slab's free faces can set its gap. The melt's height is fixed by an assumed volume for each oxide, which the added thickness mostly repeats.", "note": "This is one small glass. Its step scatters from glass to glass by 0.6 to 1.2 V, depending on the layer, so only the mean of many is a prediction. A state's shares are as the DFT code divides it among the atoms, and another division would give other shares.", "zero_of_the_shifts": "The blank only adds HfO₂ to HfO₂, which should shift nothing, yet its vacuum step lies 0.26 ± 0.05 V from that of the stack with no layer, for an unknown cause. So the zero of these shifts is unsure by about that much, and those from the blank were mostly more negative than the measured ones.", "threshold_shift_of_all_cells_V": {"mean": -0.422, "standard_error": 0.072, "cells": 128, "mean_from_the_stack_with_no_layer": -0.158}, "r2SCAN": {"vacuum_step_hafnia_less_silica_eV": -0.963, "slab_gap_eV": 3.497, "highest_filled_state_shares": {"O": 0.94, "Si": 0.0, "Hf": 0.01, "Y": 0.02, "Mg": 0.03}, "lowest_empty_state_shares": {"O": 0.39, "Si": 0.0, "Hf": 0.61, "Y": 0.0, "Mg": 0.0}, "threshold_shift_V": -0.003, "largest_force_left_eV_per_angstrom": 0.107, "dopants": {"Mg": {"effective_coordination_number": 3.99, "oxygen_bond_angstrom": 2.007, "share_of_its_oxygens_on_Si": 0.17, "share_of_its_oxygens_on_Hf": 0.67}, "Y": {"effective_coordination_number": 4.87, "oxygen_bond_angstrom": 2.249, "share_of_its_oxygens_on_Si": 0.39, "share_of_its_oxygens_on_Hf": 0.61}}, "Si_O_Si_bridges": 42, "oxygens_on_one_Si": 12, "O_O_bonds": 0}, "HSE06_on_that_structure": {"vacuum_step_hafnia_less_silica_eV": -1.074, "slab_gap_eV": 4.514}, "structure_from_the_learned_potentials": {"cell_angstrom": [10.5, 10.5, 29.0], "elements": "O Si Si Si O O O Si O O O O O O O Si O O Si Si O O Si O O Si O O Si O Si O Si O Si O O O Si O O O O O Si Si O O O Si O O O O Si O O Si O O O O O Si O Si O Si Si Si O O O O Hf O O O Hf Hf O Hf O Hf Hf O O Hf O O O O Hf O O O O Hf Hf O O O Hf O O Hf O O O O Hf O Hf Hf O O Hf Hf Hf O O O O O O O O O Hf O O Hf Hf Hf Hf O O O O Hf O O O O O Y Y O Y O O O Mg Mg Mg Y O O O O Mg O", "tags": "000101011001010100111011011100010111100000010000100101010111101011000101121212111112222212121112122222221121222112121211212212111121221211222111111111111111111111", "positions_angstrom": [[7.743, 0.365, 5.782], [9.655, 6.299, 8.4], [7.18, 1.645, 6.657], [9.711, 7.833, 11.144], [1.966, 5.513, 5.984], [1.595, 4.231, 12.462], [10.245, 7.582, 7.616], [1.992, 9.456, 10.528], [0.661, 8.582, 10.942], [6.762, 8.245, 5.587], [7.498, 1.3, 8.235], [8.428, 0.944, 12.631], [8.402, 5.485, 7.75], [3.291, 8.834, 11.247], [0.429, 5.288, 8.322], [10.221, 9.072, 16.445], [3.124, 0.401, 7.008], [3.268, 7.054, 7.746], [2.585, 5.518, 15.464], [2.885, 5.16, 12.693], [9.529, 6.668, 12.272], [9.973, 4.476, 6.03], [5.346, 5.993, 11.428], [2.472, 6.728, 12.501], [5.882, 6.712, 7.575], [8.388, 5.55, 12.593], [8.704, 8.96, 11.644], [7.098, 10.346, 10.387], [1.796, 0.036, 7.878], [5.55, 1.588, 6.457], [4.544, 6.226, 8.333], [4.235, 4.837, 11.788], [3.195, 3.532, 8.425], [9.287, 6.948, 9.829], [0.195, 3.341, 12.483], [10.44, 9.934, 15.15], [2.958, 4.322, 16.482], [1.057, 1.199, 8.773], [6.973, 10.341, 8.784], [4.412, 6.795, 5.448], [4.245, 4.676, 7.95], [9.366, 8.758, 5.596], [4.045, 2.17, 8.533], [2.419, 3.265, 9.886], [7.913, 9.271, 6.176], [8.308, 4.665, 6.353], [7.144, 5.593, 5.549], [2.264, 9.379, 8.924], [1.946, 0.549, 11.035], [2.872, 6.86, 6.168], [5.365, 10.351, 8.426], [4.955, 6.408, 9.906], [7.734, 9.245, 7.825], [5.009, 7.207, 12.526], [6.051, 6.814, 5.963], [0.264, 2.516, 11.075], [7.751, 3.126, 6.327], [7.675, 10.193, 11.949], [0.249, 7.537, 16.366], [5.887, 4.222, 15.968], [3.622, 5.181, 14.191], [1.903, 3.441, 7.413], [6.926, 5.609, 11.736], [0.908, 4.65, 6.89], [3.015, 6.988, 16.068], [3.509, 7.997, 12.618], [0.64, 10.018, 6.907], [0.274, 8.526, 6.416], [4.538, 0.976, 7.575], [1.47, 1.935, 10.178], [1.712, 7.989, 5.778], [9.239, 4.148, 12.471], [0.943, 2.29, 18.015], [2.174, 5.776, 21.731], [10.021, 2.246, 19.448], [10.147, 2.28, 21.524], [7.926, 0.579, 15.736], [2.175, 9.276, 21.734], [4.918, 2.232, 19.393], [4.836, 5.616, 19.49], [8.865, 0.625, 19.05], [9.825, 5.706, 19.288], [6.702, 7.707, 15.892], [3.64, 9.275, 23.131], [6.305, 0.532, 22.029], [7.42, 2.283, 21.732], [4.892, 5.781, 21.547], [6.305, 7.53, 22.03], [3.309, 8.94, 18.066], [4.935, 0.529, 23.504], [8.54, 5.896, 17.57], [7.75, 4.032, 23.548], [9.839, 9.314, 19.389], [6.13, 4.004, 19.836], [0.76, 4.073, 19.93], [7.417, 9.281, 21.734], [2.438, 0.292, 16.187], [3.64, 2.274, 23.131], [8.897, 2.28, 23.112], [10.189, 7.53, 23.479], [7.749, 0.533, 23.547], [10.146, 5.779, 21.524], [3.639, 5.775, 23.129], [4.892, 9.28, 21.548], [0.76, 7.55, 19.67], [2.192, 0.592, 18.136], [2.492, 7.524, 23.548], [0.805, 0.449, 19.898], [2.492, 4.025, 23.547], [4.936, 7.526, 23.504], [1.06, 0.525, 22.012], [8.547, 3.519, 16.013], [1.848, 7.439, 17.845], [1.06, 4.025, 22.009], [6.084, 0.559, 19.961], [2.492, 0.525, 23.552], [7.221, 4.049, 17.497], [8.897, 5.779, 23.112], [2.206, 3.988, 18.324], [3.062, 6.088, 18.703], [10.19, 4.027, 23.48], [6.051, 5.846, 17.906], [10.188, 0.53, 23.48], [4.936, 4.029, 23.505], [8.671, 7.575, 19.507], [4.893, 2.282, 21.548], [0.7, 9.499, 17.785], [6.271, 9.38, 18.006], [4.883, 9.443, 19.424], [5.762, 7.534, 19.826], [2.175, 2.274, 21.733], [7.214, 7.573, 17.927], [1.06, 7.526, 22.009], [8.896, 9.279, 23.112], [8.187, 1.965, 14.432], [7.419, 5.78, 21.732], [0.697, 5.482, 17.796], [8.828, 3.83, 19.041], [7.75, 7.53, 23.546], [6.305, 4.031, 22.03], [10.145, 9.28, 21.524], [3.605, 0.538, 19.597], [5.147, 0.01, 15.51], [6.497, 9.79, 13.01], [7.964, 5.731, 14.145], [4.631, 2.284, 15.734], [1.601, 0.669, 14.21], [8.829, 9.025, 17.344], [5.866, 6.008, 14.888], [1.123, 5.364, 14.872], [3.351, 9.002, 13.855], [3.456, 1.676, 13.955], [7.405, 0.492, 17.67], [3.702, 9.256, 15.862], [5.06, 0.571, 13.567], [9.734, 5.487, 15.748], [6.3, 2.226, 17.797], [0.109, 2.368, 13.775], [6.297, 2.17, 14.105], [3.528, 2.238, 17.819], [6.802, 9.565, 15.1], [3.636, 3.885, 19.717]]}, "structure_after_r2SCAN": {"cell_angstrom": [10.5, 10.5, 29.0], "elements": "O Si Si Si O O O Si O O O O O O O Si O O Si Si O O Si O O Si O O Si O Si O Si O Si O O O Si O O O O O Si Si O O O Si O O O O Si O O Si O O O O O Si O Si O Si Si Si O O O O Hf O O O Hf Hf O Hf O Hf Hf O O Hf O O O O Hf O O O O Hf Hf O O O Hf O O Hf O O O O Hf O Hf Hf O O Hf Hf Hf O O O O O O O O O Hf O O Hf Hf Hf Hf O O O O Hf O O O O O Y Y O Y O O O Mg Mg Mg Y O O O O Mg O", "tags": "000101011001010100111011011100010111100000010000100101010111101011000101121212111112222212121112122222221121222112121211212212111121221211222111111111111111111111", "positions_angstrom": [[7.743, 0.365, 5.782], [9.655, 6.299, 8.4], [7.18, 1.645, 6.657], [9.757, 7.764, 11.161], [1.966, 5.513, 5.984], [1.625, 4.018, 12.299], [10.245, 7.582, 7.616], [2.018, 9.403, 10.522], [0.713, 8.51, 10.975], [6.762, 8.245, 5.587], [7.498, 1.3, 8.235], [8.447, 0.84, 12.546], [8.402, 5.485, 7.75], [3.345, 8.753, 11.168], [0.429, 5.288, 8.322], [10.08, 8.837, 16.152], [3.124, 0.401, 7.008], [3.268, 7.054, 7.746], [2.457, 5.259, 15.212], [2.913, 4.95, 12.454], [9.528, 6.619, 12.297], [9.973, 4.476, 6.03], [5.385, 5.868, 11.341], [2.498, 6.506, 12.183], [5.882, 6.712, 7.575], [8.384, 5.469, 12.506], [8.735, 8.893, 11.578], [7.102, 10.303, 10.364], [1.796, 0.036, 7.878], [5.55, 1.588, 6.457], [4.544, 6.226, 8.333], [4.322, 4.647, 11.626], [3.195, 3.532, 8.425], [9.328, 6.892, 9.847], [0.173, 3.229, 12.413], [10.297, 9.717, 14.868], [2.804, 4.04, 16.208], [1.057, 1.199, 8.773], [6.973, 10.341, 8.784], [4.412, 6.795, 5.448], [4.245, 4.676, 7.95], [9.366, 8.758, 5.596], [4.045, 2.17, 8.533], [2.41, 3.234, 9.877], [7.913, 9.271, 6.176], [8.308, 4.665, 6.353], [7.144, 5.593, 5.549], [2.264, 9.379, 8.924], [1.943, 0.493, 11.033], [2.872, 6.86, 6.168], [5.365, 10.351, 8.426], [4.946, 6.419, 9.886], [7.734, 9.245, 7.825], [4.998, 7.025, 12.481], [6.051, 6.814, 5.963], [0.192, 2.41, 10.999], [7.751, 3.126, 6.327], [7.689, 10.091, 11.897], [0.135, 7.31, 16.068], [5.769, 3.992, 15.724], [3.553, 4.98, 13.983], [1.903, 3.441, 7.413], [6.972, 5.519, 11.579], [0.908, 4.65, 6.89], [2.882, 6.698, 15.86], [3.479, 7.793, 12.474], [0.64, 10.018, 6.907], [0.274, 8.526, 6.416], [4.538, 0.976, 7.575], [1.47, 1.896, 10.179], [1.712, 7.989, 5.778], [9.266, 4.097, 12.371], [0.766, 2.046, 17.724], [1.991, 5.525, 21.432], [9.847, 1.995, 19.152], [9.964, 2.03, 21.225], [7.831, 0.378, 15.625], [1.992, 9.025, 21.435], [4.736, 1.992, 19.109], [4.655, 5.386, 19.194], [8.7, 0.372, 18.789], [9.665, 5.473, 19.017], [6.525, 7.537, 15.679], [3.457, 9.024, 22.832], [6.122, 0.281, 21.73], [7.237, 2.032, 21.433], [4.709, 5.53, 21.248], [6.122, 7.279, 21.73], [3.156, 8.698, 17.795], [4.752, 0.278, 23.205], [8.373, 5.666, 17.333], [7.568, 3.781, 23.249], [9.673, 9.061, 19.094], [5.964, 3.782, 19.528], [0.595, 3.821, 19.639], [7.234, 9.03, 21.435], [2.294, 0.056, 15.936], [3.457, 2.023, 22.832], [8.714, 2.029, 22.813], [10.006, 7.279, 23.18], [7.566, 0.282, 23.248], [9.963, 5.528, 21.225], [3.456, 5.524, 22.83], [4.709, 9.03, 21.249], [0.59, 7.302, 19.374], [2.024, 0.358, 17.872], [2.309, 7.274, 23.248], [0.64, 0.205, 19.606], [2.309, 3.774, 23.248], [4.753, 7.276, 23.205], [0.877, 0.274, 21.713], [8.436, 3.31, 15.836], [1.7, 7.206, 17.554], [0.877, 3.774, 21.71], [5.919, 0.322, 19.659], [2.309, 0.274, 23.253], [7.054, 3.844, 17.282], [8.714, 5.528, 22.812], [2.036, 3.737, 18.056], [2.87, 5.84, 18.451], [10.008, 3.776, 23.181], [5.86, 5.641, 17.598], [10.005, 0.279, 23.181], [4.753, 3.778, 23.206], [8.5, 7.343, 19.268], [4.71, 2.031, 21.249], [0.546, 9.266, 17.497], [6.113, 9.148, 17.751], [4.711, 9.197, 19.144], [5.6, 7.287, 19.545], [1.992, 2.023, 21.434], [7.052, 7.347, 17.685], [0.877, 7.275, 21.71], [8.713, 9.028, 22.813], [8.119, 1.78, 14.356], [7.236, 5.53, 21.433], [0.528, 5.233, 17.513], [8.666, 3.59, 18.793], [7.567, 7.279, 23.247], [6.122, 3.78, 21.731], [9.962, 9.029, 21.225], [3.438, 0.289, 19.328], [5.046, -0.146, 15.311], [6.49, 9.644, 12.897], [7.861, 5.579, 14.026], [4.504, 2.108, 15.512], [1.504, 0.478, 13.98], [8.702, 8.719, 17.069], [5.734, 5.826, 14.732], [1.005, 5.129, 14.605], [3.222, 8.706, 13.745], [3.373, 1.457, 13.712], [7.174, 0.309, 17.501], [3.624, 9.088, 15.662], [5.035, 0.436, 13.363], [9.632, 5.26, 15.53], [6.117, 2.022, 17.532], [0.063, 2.258, 13.694], [6.25, 1.979, 13.944], [3.348, 1.995, 17.562], [6.698, 9.389, 14.954], [3.474, 3.647, 19.439]]}, "run_times": ["melt and quench of 2 cells with the learned potential PET-MAD, 64 runs (162 atoms): 3,751 to 5,517 s each on 4 vCPUs (AMD EPYC).", "r²SCAN relaxation, 128 runs (162 atoms): 134 to 1,151 s each on 16 vCPUs (AMD EPYC, Intel Xeon).", "HSE06 single point, 4 runs (162 atoms): 426 to 586 s each on 16 vCPUs (AMD EPYC)."]}